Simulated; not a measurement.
{"formula": "ZnGeO3", "space_group": "R3c", "property": "surface energy and band edges", "of": {"face": "(1 0 -1 1)", "terminations": ["O, with Ge at 0.52 Å, O at 1.09 Å and Zn at 1.45 Å beneath it as cut", "O, with Zn at 0.20 Å beneath it as cut"]}, "method": {"name": "r²SCAN on a slab", "program": "dft"}, "notes": ["The cut breaks 13.0 Ge–O (1.87 to 1.95 Å) and 13.0 Zn–O (1.97 to 2.28 Å) bonds per nm², for the two new faces together.", "The slab's two sides differ, so its energy and stress are their means, and any pair of numbers is in the order of the terminations.", "The slab is bare and stoichiometric. A learned potential (PET-OMat) chose its cut.", "The remaining notes are on the crystal's structure and ground state.", "The gap of an oxide of Zn, Cd, In or tetravalent Sn in r²SCAN is often half the real one."], "caution": "Some of these results are doubtful; see the notes after them.", "values": {"mean_surface_energy_J_per_m2": null, "ionisation_energy_eV": null, "electron_affinity_eV": null}, "structure": {"cell": {"a": 5.016, "c": 13.051}, "sites": [["Zn", "6a", 0, 0, 0], ["Ge", "6a", 0, 0, 0.2238], ["O", "18b", 0.0542, 0.345, 0.2967]], "relaxed_in": "r²SCAN", "starting_structure": "a calculated one from the Open Quantum Materials Database", "slab": {"atoms": 50, "thickness_A": 20.6, "surface_cell": {"a": 5.02, "b": 5.23, "gamma": 118.7}}}, "ground_state": {"method": "r²SCAN", "program": "dft", "energy_above_hull_meV_per_atom": 81, "magnetic_order": "none"}, "notes_on_the_results": {"notes": ["As cut, the slab has an electric field inside, from a polar cut or from charge that passes between its sides, and it wasn't relaxed. Another termination of this face needn't have one. Such a field tilts a slab's levels, and makes its energy depend on its thickness. So its figures are unreliable, and none is given as a value.", "The remaining notes are on the crystal's structure and ground state.", "Another structure of this formula, one from the Materials Project in space group R-3, lies 65 meV per atom below the crystal."], "on_the_method": {"known_error": "None applies, since it gives no value."}}, "run_times": {"this_property": ["The learned potential PET-OMat, first guess at the structure, which DFT may not use (10 atoms): 9 s on 4 vCPUs (Intel Xeon).", "The learned potential PET-OMat, screening and relaxations of candidate slabs, 6 runs (at most 128 atoms): from 74 s (1 face) to 7.0 min (13 faces) on 16 vCPUs (AMD EPYC), summing to 15 min.", "r²SCAN relaxation in a fixed cell, 2 runs (12 k-points, cell with vacuum): 35 s (50 atoms, 7 steps) and 44 s (70 atoms, 8 steps) on 16 vCPUs (AMD EPYC).", "r²SCAN single point, 14 runs: from 14 s (50 atoms, 12 k-points, cell with vacuum) to 7.0 min (110 atoms, 56 k-points, cell with vacuum) on 16 vCPUs (AMD EPYC), summing to 23 min.", "r²SCAN single point, 6 runs: from 8 s (10 atoms, 112 k-points) to 25 s (50 atoms, 6 k-points, cell with vacuum) on 4 vCPUs, summing to 79 s.", "r²SCAN single point with band energies (70 atoms, 12 k-points, bands at 29 k-points, cell with vacuum): 97 s on 16 vCPUs (Intel Xeon).", "r²SCAN single point with band energies, 2 runs (10 atoms, bands at 1 k-point): 6 s (98 k-points) and 6 s (4×4×4 k-mesh) on 4 vCPUs (AMD EPYC).", "HSE06 single point (10 atoms, 98 k-points): 9 s on 16 vCPUs (Intel Xeon).", "HSE06 single point (50 atoms, 6 k-points, cell with vacuum): 5.8 min on 16 vCPUs (Intel Xeon).", "Together these used 13 vCPU-hours.", "These runs were for 5 cuts of its faces together."]}}